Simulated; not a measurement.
{"formula": "LuCuSn", "space_group": "P6_3/mmc", "property": "electric field gradients and quadrupole couplings", "method": {"name": "r²SCAN", "program": "dft", "known_error": "In our tests on 74 crystals, 83 quadrupole couplings of various elements lay typically 10% from the measured ones, and within 25% four times in five, though small ones can be far off."}, "notes": ["The gradients are for atoms at rest. Vzz is the tensor's principal value of largest size. A coupling is the size of eQVzz/h, for the isotope's tabulated quadrupole moment Q (Stone, IAEA, INDC(NDS)-0833, 2021).", "Spin–orbit coupling is left out, which can move the gradients at and beside Lu and Sn. In our tests it moved some heavy elements' by next to nothing, and Bi's in Bi₂Se₃ by over half.", "The remaining notes are on the crystal's structure and ground state.", "A real form can lie above another if it is made at high pressure or temperature. DFT can also misrank two forms, as r²SCAN puts rutile above anatase, and hcp Co above bcc."], "caution": "Some of these results are doubtful; see the notes after them.", "structure": {"cell": {"a": 4.444, "c": 7.197}, "sites": [["Lu", "2a", 0, 0, 0], ["Cu", "2c", "1/3", "2/3", 0.25], ["Sn", "2d", "1/3", "2/3", 0.75]], "relaxed_in": "r²SCAN", "starting_structure": "a calculated one from the Materials Project"}, "values": {"sites": {"Lu": {"Vzz_1e21_V_per_m2": -4.94, "asymmetry": 0.0, "isotope": "175Lu", "quadrupole_coupling_size_MHz": 417, "highest_NQR_line_MHz": 89.4}, "Cu": {"Vzz_1e21_V_per_m2": 2.93, "asymmetry": 0.0, "Vzz_axis": "along c", "isotope": "63Cu", "quadrupole_coupling_size_MHz": 15.6, "highest_NQR_line_MHz": 7.79}, "Sn": {"Vzz_1e21_V_per_m2": 5.03, "asymmetry": 0.0}}}, "ground_state": {"method": "r²SCAN", "program": "dft", "energy_above_hull_meV_per_atom": 90, "magnetic_order": "none"}, "notes_on_the_results": {"notes": ["By Löwdin's projections, Cu's d orbitals hold 9.74 electrons, and dxy + dx²−y² − (dxz + dyz)/2 − dz² is −0.07, with z along the axis of Vzz. These counts move charge from anions to cations, so they compare only between sites with like neighbours, and to about 0.03 electron. A positive imbalance makes Vzz more positive, but uneven p orbitals, which aren't counted, often outweigh it.", "At Lu and Sn, a coarser mesh of k-points may change the gradient by up to a quarter, or by 0.04 × 10²¹ V/m² where it is small.", "The remaining notes are on the crystal's structure and ground state.", "The crystal lies 90 meV per atom above another structure of this formula, one built by analogy with a form of LuAuSn, in space group F-43m."]}, "run_times": {"this_property": ["r²SCAN single point with electric field gradients (6 atoms, 4,332 k-points): 11 s on 16 vCPUs (AMD EPYC).", "r²SCAN single point with electric field gradients (6 atoms, 1,764 k-points): 25 s on 4 vCPUs (AMD EPYC).", "r²SCAN single point (6 atoms, 847 k-points): 20 s on 4 vCPUs (AMD EPYC).", "Together these used 5.9 vCPU-minutes."]}}